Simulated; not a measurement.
{"series": "The ions of MoH₂₋ₙClₙ, in the gas", "what_changes": "the number of H ligands that Cl replaces, n", "about": "These values are gathered from the members' own records, and the series may have further members that aren't given here. A pair of members is compared in the methods that have both. The methods disagree on it if two put it in opposite orders, each by more than any stated margin, and it's otherwise too close to tell if one is within that margin. Signs are counted likewise. A percentage is null where the mean size is within the margin. Agreement between methods doesn't show that they're right.", "quantities": [{"quantity": "the vertical ionisation energy, in eV", "methods_and_checks": ["Single points in PySCF, in a triple-zeta basis with diffuse functions (quadruple zeta for CCSD(T)), on ωB97X-D3(BJ) structures, with a shared spin–orbit shift and, unless the value is vertical, zero-point energy. A member may never have been made. The check that follows covers only the members that are marked as within it. On 24 measured vertical ionisation energies of transition metals' compounds (d⁰ and d¹⁰ halides and oxides, metallocenes and two carbonyls), ωB97M-V is off by a mean of 0.22 eV (2.3%), which passes the limit of 5% that was set beforehand, as do its trends."], "members": [{"member": "MoH2", "ωB97M-V": 8.18, "PBE0-D3(BJ)": 8.33, "r²SCAN-D4": 8.42, "B2GP-PLYP-D3(BJ)": 8.24, "CCSD(T)": 8.27}, {"member": "MoHCl", "ωB97M-V": 8.57, "PBE0-D3(BJ)": 8.66, "r²SCAN-D4": 8.73, "B2GP-PLYP-D3(BJ)": 8.61, "CCSD(T)": 8.67}, {"member": "MoCl2", "ωB97M-V": 8.88, "PBE0-D3(BJ)": 8.83, "r²SCAN-D4": 8.67, "B2GP-PLYP-D3(BJ)": 8.73, "CCSD(T)": 8.78}], "agreement": {"margin": 0.05, "all methods": {"on_each_member's_sign": {"agree": 3, "disagree": 0}, "on_each_pair's_order": {"agree": 2, "disagree": 1}}, "PBE0-D3(BJ) against ωB97M-V": {"on_each_member's_sign": {"agree": 3, "disagree": 0}, "on_each_pair's_order": {"agree": 3, "disagree": 0}, "mean_difference": 0.0633, "mean_absolute_difference_as_percent_of_the_mean_size": 1.1, "mean_absolute_difference_in_changes_between_members_as_percent_of_their_mean_size": 28.6}, "r²SCAN-D4 against ωB97M-V": {"on_each_member's_sign": {"agree": 3, "disagree": 0}, "on_each_pair's_order": {"agree": 2, "disagree": 1}, "mean_difference": 0.0633, "mean_absolute_difference_as_percent_of_the_mean_size": 2.4, "mean_absolute_difference_in_changes_between_members_as_percent_of_their_mean_size": 64.3}, "B2GP-PLYP-D3(BJ) against ωB97M-V": {"on_each_member's_sign": {"agree": 3, "disagree": 0}, "on_each_pair's_order": {"agree": 3, "disagree": 0}, "mean_difference": -0.0167, "mean_absolute_difference_as_percent_of_the_mean_size": 1.0, "mean_absolute_difference_in_changes_between_members_as_percent_of_their_mean_size": 30.0}, "CCSD(T) against ωB97M-V": {"on_each_member's_sign": {"agree": 3, "disagree": 0}, "on_each_pair's_order": {"agree": 3, "disagree": 0}, "mean_difference": 0.03, "mean_absolute_difference_as_percent_of_the_mean_size": 1.1, "mean_absolute_difference_in_changes_between_members_as_percent_of_their_mean_size": 28.6}}}, {"quantity": "the adiabatic ionisation energy, in eV", "methods_and_checks": ["Single points in PySCF, in a triple-zeta basis with diffuse functions (quadruple zeta for CCSD(T)), on ωB97X-D3(BJ) structures, with a shared spin–orbit shift and, unless the value is vertical, zero-point energy. A member may never have been made. Each ion has the lowest form that any start reached. Other isomers weren't searched for, and may lie lower. The check that follows covers only the members that are marked as within it. On 23 measured adiabatic ionisation energies of transition metals' compounds (small oxides, carbonyls, Cp compounds and three monofluorides), ωB97M-V is off by a mean of 0.22 eV (2.9%), which passes the limit of 5% that was set beforehand, as do its trends."], "members": [{"member": "MoH2", "note": "MoH2⁺ has 1 new H–H contact at a bonding distance (0.77 Å). So this value isn't comparable with an intact ion's.", "ωB97M-V": 7.0, "PBE0-D3(BJ)": 7.12, "r²SCAN-D4": 7.32, "B2GP-PLYP-D3(BJ)": 6.96, "CCSD(T)": 7.01}, {"member": "MoHCl", "note": "MoHCl⁺ has 1 stretched or broken Mo–H bond (3.12 Å) and 1 new Cl–H contact at a bonding distance (1.29 Å). So this value isn't comparable with an intact ion's.", "ωB97M-V": 8.05, "PBE0-D3(BJ)": 8.11, "r²SCAN-D4": 8.33, "B2GP-PLYP-D3(BJ)": 8.09, "CCSD(T)": 8.09}, {"member": "MoCl2", "ωB97M-V": 8.69, "PBE0-D3(BJ)": 8.64, "r²SCAN-D4": 8.52, "B2GP-PLYP-D3(BJ)": 8.56, "CCSD(T)": 8.62}], "agreement": {"margin": 0.05, "all methods": {"on_each_member's_sign": {"agree": 3, "disagree": 0}, "on_each_pair's_order": {"agree": 3, "disagree": 0}}, "PBE0-D3(BJ) against ωB97M-V": {"on_each_member's_sign": {"agree": 3, "disagree": 0}, "on_each_pair's_order": {"agree": 3, "disagree": 0}, "mean_difference": 0.0433, "mean_absolute_difference_as_percent_of_the_mean_size": 1.0, "mean_absolute_difference_in_changes_between_members_as_percent_of_their_mean_size": 10.1}, "r²SCAN-D4 against ωB97M-V": {"on_each_member's_sign": {"agree": 3, "disagree": 0}, "on_each_pair's_order": {"agree": 3, "disagree": 0}, "mean_difference": 0.143, "mean_absolute_difference_as_percent_of_the_mean_size": 3.2, "mean_absolute_difference_in_changes_between_members_as_percent_of_their_mean_size": 29.0}, "B2GP-PLYP-D3(BJ) against ωB97M-V": {"on_each_member's_sign": {"agree": 3, "disagree": 0}, "on_each_pair's_order": {"agree": 3, "disagree": 0}, "mean_difference": -0.0433, "mean_absolute_difference_as_percent_of_the_mean_size": 0.9, "mean_absolute_difference_in_changes_between_members_as_percent_of_their_mean_size": 10.1}, "CCSD(T) against ωB97M-V": {"on_each_member's_sign": {"agree": 3, "disagree": 0}, "on_each_pair's_order": {"agree": 3, "disagree": 0}, "mean_difference": -0.00667, "mean_absolute_difference_as_percent_of_the_mean_size": 0.5, "mean_absolute_difference_in_changes_between_members_as_percent_of_their_mean_size": 6.5}}}, {"quantity": "the adiabatic electron affinity, in eV", "methods_and_checks": ["Single points in PySCF, in a triple-zeta basis with diffuse functions (quadruple zeta for CCSD(T)), on ωB97X-D3(BJ) structures, with a shared spin–orbit shift and, unless the value is vertical, zero-point energy. A member may never have been made. Each ion has the lowest form that any start reached. Other isomers weren't searched for, and may lie lower. The check that follows covers only the members that are marked as within it. On 36 measured adiabatic electron affinities of transition metals' compounds (mostly oxides and carbonyls, with only two halides), ωB97M-V is off by a mean of 0.20 eV (9.8%), which passes the limit of 12% that was set beforehand, as do its trends."], "members": [{"member": "MoH2", "ωB97M-V": 1.02, "PBE0-D3(BJ)": 0.99, "r²SCAN-D4": 0.97, "B2GP-PLYP-D3(BJ)": 0.93, "CCSD(T)": 1.07}, {"member": "MoHCl", "ωB97M-V": 1.75, "PBE0-D3(BJ)": 1.77, "r²SCAN-D4": 1.75, "B2GP-PLYP-D3(BJ)": 1.74, "CCSD(T)": 1.86}, {"member": "MoCl2", "ωB97M-V": 2.35, "PBE0-D3(BJ)": 2.38, "r²SCAN-D4": 2.34, "B2GP-PLYP-D3(BJ)": 2.36, "CCSD(T)": 2.45}], "agreement": {"margin": 0.05, "all methods": {"on_each_member's_sign": {"agree": 3, "disagree": 0}, "on_each_pair's_order": {"agree": 3, "disagree": 0}}, "PBE0-D3(BJ) against ωB97M-V": {"on_each_member's_sign": {"agree": 3, "disagree": 0}, "on_each_pair's_order": {"agree": 3, "disagree": 0}, "mean_difference": 0.00667, "mean_absolute_difference_as_percent_of_the_mean_size": 1.6, "mean_absolute_difference_in_changes_between_members_as_percent_of_their_mean_size": 4.5}, "r²SCAN-D4 against ωB97M-V": {"on_each_member's_sign": {"agree": 3, "disagree": 0}, "on_each_pair's_order": {"agree": 3, "disagree": 0}, "mean_difference": -0.02, "mean_absolute_difference_as_percent_of_the_mean_size": 1.2, "mean_absolute_difference_in_changes_between_members_as_percent_of_their_mean_size": 3.8}, "B2GP-PLYP-D3(BJ) against ωB97M-V": {"on_each_member's_sign": {"agree": 3, "disagree": 0}, "on_each_pair's_order": {"agree": 3, "disagree": 0}, "mean_difference": -0.03, "mean_absolute_difference_as_percent_of_the_mean_size": 2.1, "mean_absolute_difference_in_changes_between_members_as_percent_of_their_mean_size": 7.5}, "CCSD(T) against ωB97M-V": {"on_each_member's_sign": {"agree": 3, "disagree": 0}, "on_each_pair's_order": {"agree": 3, "disagree": 0}, "mean_difference": 0.0867, "mean_absolute_difference_as_percent_of_the_mean_size": 5.1, "mean_absolute_difference_in_changes_between_members_as_percent_of_their_mean_size": 4.5}}}, {"quantity": "the peak of the total cross section for ionisation by electrons, in Å²", "methods_and_checks": ["The binary-encounter-Bethe (BEB) model, on PySCF's Hartree–Fock orbitals with its threshold moved to DFT's ionisation energy, or on G₀W₀'s levels from ωB97X-D3(BJ). Both have core potentials beyond Ne. On 1 measured peak cross section of a transition metal's compound, BEB on Hartree–Fock's levels is off by 0.30 Å² (2.0%), but that is too few to judge."], "members": [{"member": "MoH2", "BEB on Hartree–Fock's levels": 6.77, "BEB on G₀W₀'s levels": 7.75}, {"member": "MoHCl", "BEB on Hartree–Fock's levels": 9.05, "BEB on G₀W₀'s levels": 10.4}, {"member": "MoCl2", "BEB on Hartree–Fock's levels": 11.1, "BEB on G₀W₀'s levels": 12.7}], "agreement": {"BEB on G₀W₀'s levels against BEB on Hartree–Fock's levels": {"on_each_member's_sign": {"agree": 3, "disagree": 0}, "on_each_pair's_order": {"agree": 3, "disagree": 0}, "mean_difference": 1.31, "mean_absolute_difference_as_percent_of_the_mean_size": 14.6, "mean_absolute_difference_in_changes_between_members_as_percent_of_their_mean_size": 14.3}}}, {"quantity": "the mean static electronic polarisability, in Å³", "methods_and_checks": ["ωB97M-V without its VV10 term, in PySCF, with all electrons in x2c-TZVPPall and diffuse functions. The polarisability is the electronic part alone, from the dipole in small static fields. The check that follows covers only the members that are marked as within it. On 16 measured polarisabilities (of hydrides, halides, three metallocenes and OsO4), ωB97M-V is off by a mean of 0.31 Å³ (3.6%), which passes the limit of 6% that was set beforehand, as do its trends."], "members": [{"member": "MoH2", "ωB97M-V": 8.4}, {"member": "MoHCl", "ωB97M-V": 9.4}, {"member": "MoCl2", "ωB97M-V": 10.7}]}]}